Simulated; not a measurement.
{"formula": "K3CoBr6", "space_group": "P2_1/c", "property": "Bader charges", "method": {"name": "r²SCAN+U+rVV10 (U = 2.3 eV on Co), with Bader's analysis of the density", "program": "our DFT code", "known_error": "In our tests on over 100 crystals, our DFT code's and VASP's mean charges of an element differed by 0.01 e in the median, and by about 0.3 e at most, in perchlorates, where our DFT code's match a calculation with all the electrons."}, "notes": ["A Bader charge is not an oxidation state: in a salt it's usually smaller, and in an alloy it also counts how the atoms share the space.", "Our own script averages the atoms' charges, and gives any maximum of the density on a bond between two like atoms of a non-metal or metalloid to those atoms.", "The remaining notes are on the crystal's structure and ground state.", "In our tests on five chlorides and bromides, the gap in r²SCAN with a U was up to 1.5 eV too narrow.", "r²SCAN+U+rVV10 can choose the wrong magnetic order, or give one to a crystal that really has none."], "caution": "The crystal's structure or ground state is in some doubt; see the notes after the results.", "structure": {"cell": {"a": 7.284, "b": 8.049, "c": 12.928, "beta": 123.42}, "sites": [["K", "2a", 0, 0, 0], ["K", "4e", 0.2963, 0.0928, 0.7592], ["Co", "2d", 0.5, 0, 0.5], ["Br", "4e", 0.1669, 0.03, 0.2808], ["Br", "4e", 0.2618, 0.6586, 0.0531], ["Br", "4e", 0.405, 0.2219, 0.0587]], "relaxed_in": "r²SCAN+U+rVV10 (U = 2.3 eV on Co)", "starting_structure": "a guess, made by putting other elements into a known structure and scaling its cell"}, "values": {"mean_charges_e": {"K": 0.85, "Co": 1.27, "Br": -0.63}, "mean_basin_volumes_Å3": {"K": 21.6, "Co": 10.7, "Br": 40.1}}, "ground_state": {"method": "r²SCAN+U+rVV10", "program": "our DFT code", "energy_above_hull_meV_per_atom": 106, "magnetic_order": "antiferromagnetic", "kind_of_order_is_decided_in_this_method": false}, "notes_on_the_results": {"notes": ["The remaining notes are on the crystal's structure and ground state.", "The magnetic order is undecided, since the lowest states are too close to rank with confidence. The spins lie 7.3 Å or more apart and hardly couple, so they would be paramagnetic at all but the lowest temperatures."]}, "run_times": {"this_property": ["Our DFT code, r²SCAN+U+rVV10 single point with Bader charges (40 atoms, 36 k-points, spin-polarised): 4.0 min on 16 vCPUs (Intel Xeon)."]}}